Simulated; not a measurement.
{"formula": "MgTi2VO6", "space_group": "R3", "property": "electronic permittivity and Born charges", "method": {"name": "HSE06 perturbation theory, with the ions held, on the structure from r²SCAN+U (U = 1.4 eV on Ti and 1 eV on V), in its magnetic order", "program": "dft", "known_error": "In our tests of HSE06 on 15 magnetic insulators, beside four in which it gave no value or didn't finish, the electronic permittivity was typically 6% from the measured one, and no crystal's mean error was much over 10%, except in two compounds of Eu, whose values were 20 and 51% too high."}, "notes": ["The indices and the reflectance, at normal incidence, hold well below the gap and above the vibrations, and the polarisability is by Clausius and Mossotti's relation. A single permittivity is a mean over directions, and the single index and the reflectance follow from the mean electronic permittivity. The principal indices are listed lowest first, and the birefringence is their spread.", "Tensors have x along a and y in the plane of a and b, and a Born tensor is that of the atom at its site's listed position, with a row for each direction of the field. An element's sites are numbered in the structure's order.", "The structure's stability wasn't tested in HSE06.", "The remaining notes are on the crystal's structure and ground state.", "In our tests on oxides, the gap in r²SCAN with a U missed measured ones by 0.5 eV on average, and was about as often too wide as too narrow.", "r²SCAN+U can choose the wrong magnetic order, or give one to a crystal that really has none."], "caution": "Some of these results are doubtful; see the notes after them.", "structure": {"cell": {"a": 5.081, "c": 13.844}, "sites": [["Mg", "3a", 0, 0, 0], ["Ti", "3a", 0, 0, 0.2099], ["Ti", "3a", 0, 0, 0.712], ["V", "3a", 0, 0, 0.5062], ["O", "9b", 0.0368, 0.3459, 0.2734], ["O", "9b", 0.0428, 0.6947, 0.7727]], "relaxed_in": "r²SCAN+U (U = 1.4 eV on Ti and 1 eV on V)", "starting_structure": "a calculated one from the Alexandria database"}, "values": {"electronic_permittivity": 6.79, "refractive_index": 2.61, "principal_refractive_indices": [2.489, 2.662, 2.662], "birefringence": 0.174, "reflectance_below_the_gap": 0.198, "electronic_polarisability_Å3_per_formula_unit": 16.2, "electronic_permittivity_tensor": [[7.09, 0, 0], [0, 7.09, 0], [0, 0, 6.19]], "born_charges_e": [{"site": "Mg", "mean": 2.2, "tensor": [[2.22, 0.18, 0], [-0.18, 2.22, 0], [0, 0, 2.14]]}, {"site": "Ti1", "mean": 6.23, "tensor": [[7.03, 0.87, 0], [-0.87, 7.03, 0], [0, 0, 4.63]]}, {"site": "Ti2", "mean": 6.03, "tensor": [[5.76, -0.49, 0], [0.49, 5.76, 0], [0, 0, 6.58]]}, {"site": "V", "mean": 0.71, "tensor": [[0.79, -0.44, 0], [0.44, 0.79, 0], [0, 0, 0.56]]}, {"site": "O1", "mean": -2.47, "tensor": [[-1.73, 0.21, 0.34], [0.1, -3.35, -0.73], [0.47, -0.89, -2.33]]}, {"site": "O2", "mean": -2.59, "tensor": [[-2.7, 0.64, -0.78], [0.84, -2.76, 1.18], [-0.77, 1.1, -2.31]]}]}, "ground_state": {"method": "r²SCAN+U", "program": "dft", "energy_above_hull_meV_per_atom": 21, "magnetic_order": "antiferromagnetic"}, "notes_on_the_results": {"notes": ["Where the gap without exact exchange is narrow or closed, as it is here, HSE06's electronic permittivity can be far off."]}, "run_times": {"this_property": ["HSE06 single point (20 atoms, 49 k-points, spin-polarised): 53 s on 16 vCPUs (Intel Xeon).", "HSE06 DFPT permittivity and Born charges with their ground state (20 atoms, 49 k-points, further k-points of its own for the field's response, spin-polarised): 5.0 min on 32 vCPUs (Intel Xeon).", "Together these used 2.9 vCPU-hours."]}}